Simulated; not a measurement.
{"formula": "Cs2Se3", "space_group": "Cmc2_1", "property": "lattice thermal conductivity", "of": {"temperature_K": 300}, "method": {"name": "the phonons' Boltzmann equation with three-phonon, four-phonon and isotope scattering, and wave-like tunnelling between branches, on forces from r²SCAN+rVV10", "program": "The DFT code, phono3py 4.13 and FourPhonon 1.3, with our own scripts for the force constants", "known_error": "In our test of r²SCAN near 300 K on 7 crystals with such strongly damped phonons, it was typically a factor of 1.4 from the measured value, and mostly too low."}, "notes": ["The conductivity is a mean over directions, for the perfect lattice as it is at 0 K, whether or not that survives to this temperature.", "The force constants were fitted to the forces in 142 randomly displaced supercells, with Born charges found by perturbation theory with r²SCAN.", "The strongest bonds set the cubic forces' share, which says little of a loosely held atom.", "The carriers' medians are weighted by the heat that each mode carries, and that of the free path needn't be the product of the other two. These medians follow whichever modes still carry the heat, so more scattering can raise them.", "Branches are counted from the lowest at each wavevector.", "The phonons' mesh has 810 wavevectors, and a listed mode's share of the heat is that of all its equivalent wavevectors together. The modes nearest Γ also stand for the longer waves that the mesh misses, so their shares, and those of the lowest frequencies, depend on the mesh.", "Tunnelling between branches is in the conductivity, and is left out of the shares of the heat and of the medians.", "An element's sites are numbered in the order in which the structure lists them.", "Wavevectors q are in the reciprocal axes of the conventional cell."], "caution": "Some of these results are doubtful; see the notes after them.", "values": {"conductivity_W_per_m_K": 0.55, "conductivity_by_axis_W_per_m_K": {"a": 0.57, "b": 0.6, "c": 0.47}, "isotopically_pure_conductivity_W_per_m_K": 0.55, "conductivity_in_100_nm_grains_W_per_m_K": 0.46, "conductivity_by_axis_within_one_100_nm_grain_W_per_m_K": {"a": 0.49, "b": 0.51, "c": 0.37}, "frequency_below_which_heat_is_carried_in_100_nm_grains_cm-1": {"50%": 24, "90%": 48}, "percent_of_heat_by_the_lowest_three_branches_in_100_nm_grains": 72, "lattice_thermal_diffusivity_mm2_per_s": 0.5, "isochoric_heat_capacity_MJ_per_m3_K": 1.09, "heat_carriers": {"median_free_path_nm": 12, "median_speed_km_per_s": 1.2, "median_lifetime_ps": 9.4, "percent_of_heat_capacity_that_carries_half_the_heat": 1.2}, "frequency_below_which_heat_is_carried_cm-1": {"50%": 21, "90%": 44}, "percent_of_heat_by_frequency_cm-1": {"0 to 10": 16, "10 to 20": 30, "20 to 30": 28, "30 to 40": 13, "40 to 50": 6, "50 to 60": 3, "over 60": 5}, "percent_of_heat_by_branch": {"1": 32, "2": 21, "3": 24, "4": 4, "5": 3, "6": 3, "7 to 30": 12}, "modes_that_carry_the_most_heat": [{"branch": 3, "at": "q = (0, 0, 1/9)", "equivalent_wavevectors": 2, "frequency_cm-1": 10, "speed_km_per_s": 2.1, "lifetime_ps": 62, "percent_of_heat": 2.8}, {"branch": 3, "at": "q = (0, 1/5, 1/9)", "equivalent_wavevectors": 4, "frequency_cm-1": 17, "speed_km_per_s": 2.3, "lifetime_ps": 24, "percent_of_heat": 2.5}, {"branch": 3, "at": "q = (1/9, 0, 0)", "equivalent_wavevectors": 2, "frequency_cm-1": 10, "speed_km_per_s": 2.2, "lifetime_ps": 51, "percent_of_heat": 2.5}, {"branch": 1, "at": "q = (0, 0, 1/9)", "equivalent_wavevectors": 2, "frequency_cm-1": 5, "speed_km_per_s": 1.2, "lifetime_ps": 160, "percent_of_heat": 2.3}, {"branch": 3, "at": "q = (1/9, 1/5, 1/9)", "equivalent_wavevectors": 8, "frequency_cm-1": 21, "speed_km_per_s": 2.3, "lifetime_ps": 11, "percent_of_heat": 2.0}, {"branch": 3, "at": "q = (0, 1/5, 0)", "equivalent_wavevectors": 2, "frequency_cm-1": 14, "speed_km_per_s": 2.3, "lifetime_ps": 24, "percent_of_heat": 1.8}, {"branch": 1, "at": "q = (1/9, 1/5, 0)", "equivalent_wavevectors": 4, "frequency_cm-1": 8, "speed_km_per_s": 1.2, "lifetime_ps": 54, "percent_of_heat": 1.6}, {"branch": 3, "at": "q = (1/9, 0, 1/9)", "equivalent_wavevectors": 4, "frequency_cm-1": 15, "speed_km_per_s": 2.3, "lifetime_ps": 18, "percent_of_heat": 1.6}], "heat_capacity_weighted_anharmonic_linewidth_percent_of_frequency": 4.9, "cubic_forces_at_classical_thermal_displacements_percent_of_harmonic": 28, "four_phonon_percent_of_heat_carrying_phonons_scattering": 12, "tunnelling_percent_of_conductivity": 17}, "structure": {"cell": {"a": 7.907, "b": 11.497, "c": 8.147}, "sites": [["Cs", "4a", 0, 0.076, 0], ["Cs", "4a", 0, 0.4052, 0.2213], ["Se", "4a", 0, 0.2877, 0.6777], ["Se", "8b", 0.2375, 0.3328, 0.8463]], "relaxed_in": "r²SCAN+rVV10", "starting_structure": "a measured one from the Crystallography Open Database"}, "ground_state": {"method": "r²SCAN+rVV10", "program": "dft", "energy_above_hull_meV_per_atom": 0, "magnetic_order": "none"}, "notes_on_the_results": {"notes": ["The conductivity would be 12% higher without four-phonon scattering, and unchanged in the relaxation-time approximation.", "Our own correction for the longest sound waves, which phono3py's mesh samples poorly, gives 10% of the conductivity.", "The grains' walls are taken to scatter every phonon. The conductivity in grains includes 0.09 W/(m K) of tunnelling, which was calculated again with the walls' scattering added to the modes' widths. The values by axis within one grain include tunnelling.", "Tunnelling isn't calculated again for the mean values without four-phonon scattering and with one isotope of each element, but is held at 0.09 W/(m K).", "By the fitted force constants, the lowest optical mode at Γ is 28 cm⁻¹, with 57% of its kinetic energy on Cs (40% on Cs2 and 16% on Cs1) and 43% on Se (39% on Se2); and the lowest mode of the waves that double the cell, at q = (1/2, 1/2, 0), is 21 cm⁻¹, with 56% of its kinetic energy on Cs (41% on Cs2 and 15% on Cs1) and 44% on Se (31% on Se2 and 13% on Se1). Under 40 cm⁻¹ the fit can be off by tens of cm⁻¹, and can hide a weak instability. A mode can be low because its atoms are heavy, so these shares needn't show which atom is held most loosely.", "At 300 K its phonons are strongly damped. Heat then also shifts their frequencies, which is left out, and can change the value by a third or more.", "A separate calculation of its harmonic spectrum, by frozen waves, found no imaginary mode at its own wavevectors.", "The remaining notes are on the crystal's structure and ground state.", "At its size, the gap in r²SCAN+rVV10 is typically 20 to 40% too narrow, by our tests, and can be under half the real one."]}, "run_times": {"this_property": ["Drawing of randomly displaced supercells: 1 s on 4 vCPUs (AMD EPYC).", "r²SCAN+rVV10 single point, 138 runs: from 6 s (30 atoms, 2×2×2 k-mesh) to 35 s (50 atoms, 12 k-points) on 16 vCPUs, summing to 36 min.", "r²SCAN+rVV10 single point, 8 runs (30 atoms, 4 k-points): 23 to 26 s each on 4 vCPUs (AMD EPYC), summing to 3.3 min.", "r²SCAN DFPT permittivity and Born charges with their ground state (10 atoms, 60 k-points, further k-points of its own for the field's response): 72 s on 4 vCPUs (AMD EPYC 9R45).", "phono3py and FourPhonon, phonon Boltzmann transport with three-phonon scattering and randomly sampled four-phonon processes, after a fit of force constants to given forces (10 atoms, 810 three-phonon q-points): 2.9 min on 16 vCPUs (AMD EPYC).", "Together these used 11 vCPU-hours."]}}